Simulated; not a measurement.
{"formula": "Li2UMo2O10", "space_group": "P-1", "property": "orbital make-up of the electronic states", "method": {"name": "r²SCAN, with Löwdin's projections of the states", "program": "our DFT code", "known_error": "In our tests on 61 crystals, our DFT code and VASP agreed within 0.05 eV on a centre and 1 point on a share nine times in ten, but another choice of orbitals often changes a share by 10 to 60% of itself, and typically moves a centre by 0.1 eV, or by 0.3 for an early metal's d and 0.7 for a metal's p."}, "notes": ["Our DFT code projects the states on free atoms' orbitals, made orthogonal by Löwdin's method, and our own script averages over energy, so counts and shares are approximate.", "A shell's centre is the mean energy of the middle 80% of its filled states, over all its element's atoms, and its marks are the means around their 10% and 90% points. Its count includes its share of the bonds, so a formally empty shell has one too.", "What a shell has below the lowest energy that is counted, as in the 2s bands of N, O and F, is left out, so its count can be short.", "Energies are from the valence-band top, and states are counted down to −12 eV. A shell may have gaps between its marks, so its centre is a mean and needn't be a level. Weight in a distant band can pull a mark far out, and the centre too.", "In reality the 5f states of U are much changed by spin–orbit coupling and by correlation, which are left out, so their figures are only a rough guide.", "The shares of the highest filled and the lowest empty state are means over any states that are degenerate with them. Those within 0.3 eV can differ, since a flatter band nearby can outweigh that state.", "The rest of the states lies in shells that aren't named, such as most elements' outer s, or in no orbital, as between the atoms. Most metals' empty p shells aren't projected on, so their neighbours' counts and shares take in part of that weight.", "The d shell of U is wide enough to take in part of the neighbours' states, so its weight in the filled states can be too high.", "The remaining notes are on the crystal's structure and ground state.", "Where empty 5f levels set the gap, that in r²SCAN can be far narrower than a hybrid functional's, and we haven't tested it against measurement.", "With spin–orbit coupling a gap in r²SCAN is usually too narrow, so it needn't be nearer the real one than the gap without."], "values": {"filled_shells": {"U 6d": {"electrons_per_atom": 1.6, "centre_eV": -2.99, "lower_mark_eV": -4.4, "upper_mark_eV": -1.6}, "U 5f": {"electrons_per_atom": 2.6, "centre_eV": -1.51, "lower_mark_eV": -3.2, "upper_mark_eV": -0.1}, "Mo 4d": {"electrons_per_atom": 3.4, "centre_eV": -3.62, "lower_mark_eV": -4.4, "upper_mark_eV": -2.6}, "O 2p": {"electrons_per_atom": 4.7, "centre_eV": -1.94, "lower_mark_eV": -3.9, "upper_mark_eV": -0.5}}, "shares_within_0.3_eV_of_the_valence_band_top_percent": {"O 2p": 67, "U 5f": 24, "Mo 4d": 1, "the rest": 8}, "shares_within_0.3_eV_of_the_conduction_band_bottom_percent": {"U 5f": 93, "O 2p": 3, "Mo 4d": 3, "the rest": 1}, "shares_of_the_highest_filled_state_percent": {"O 2p": 66, "U 5f": 25, "Mo 4d": 1, "the rest": 9}, "shares_of_the_lowest_empty_state_percent": {"U 5f": 99, "Mo 4d": 1}}, "structure": {"cell": {"a": 5.391, "b": 5.814, "c": 8.241, "alpha": 108.1, "beta": 100.44, "gamma": 104.6}, "sites": [["Li", "2i", 0.4768, 0.2148, 0.4263], ["U", "1a", 0, 0, 0], ["Mo", "2i", 0.0813, 0.3459, 0.6949], ["O", "2i", 0.0235, 0.6256, 0.8243], ["O", "2i", 0.2085, 0.2072, 0.8439], ["O", "2i", 0.2215, 0.8724, 0.4555], ["O", "2i", 0.3043, 0.4316, 0.5777], ["O", "2i", 0.31, 0.061, 0.1593]], "relaxed_in": "r²SCAN", "starting_structure": "a measured one from the Crystallography Open Database"}, "ground_state": {"method": "r²SCAN", "program": "our DFT code", "energy_above_hull_meV_per_atom": 0, "magnetic_order": "none"}, "run_times": {"this_property": ["Our DFT code, r²SCAN single point with density of states (15 atoms, 100 k-points, 968-point k-mesh for the density of states): 49 s on 16 vCPUs (AMD EPYC)."]}}